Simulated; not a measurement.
{"formula": "VO2", "space_group": "C2/m", "property": "effective masses", "method": {"name": "r²SCAN+U without spin–orbit coupling or phonons, as the bare bands' conductivity masses, averaged over each edge's carriers at 300 K", "program": "The DFT code and BoltzTraP2 26.3.1"}, "notes": ["A carrier's mass is the harmonic mean over directions.", "The distance to the next band is the least at one k-point, among the states within 0.1 eV of the edge.", "A density-of-states mass is that of one band with both spins which would hold as many carriers.", "The moments are held in their order, which a real crystal may have lost at 300 K. Another order, even of nearly the same energy, can halve or double a heavy mass.", "These masses can depend strongly on the U, and with the same U two codes differed by a quarter in one of our tests. Real carriers in such a crystal may hop as small polarons, which are left out.", "Coordinates of k are in the reciprocal axes of the conventional cell.", "The remaining notes are on the crystal's structure and ground state.", "A crystal with this formula and space group has been made, but this one began from another, predicted structure, and needn't have the same arrangement of atoms.", "r²SCAN+U can choose the wrong magnetic order, or give one to a crystal that really has none.", "A U can give moments to a compound with one d electron that really has none, as it does the metal SrVO₃, and VO₂, whose ions really pair."], "caution": "Some of these results are doubtful; see the notes after them.", "structure": {"cell": {"a": 8.987, "b": 8.183, "c": 5.556, "beta": 93.97}, "sites": [["V", "2a", 0, 0, 0], ["V", "2d", 0, 0.5, 0.5], ["V", "8j", 0.2363, 0.1865, 0.2478], ["O", "4i", 0.1134, 0, 0.3063], ["O", "4i", 0.3839, 0, 0.2159], ["O", "8j", 0.1412, 0.1681, 0.9363], ["O", "8j", 0.1409, 0.3299, 0.4118]], "relaxed_in": "r²SCAN+U (U = 1 eV on V)", "starting_structure": "a calculated one from the Alexandria database"}, "values": {"electron_mass_mₑ": 2.9, "electron_masses_by_direction_mₑ": {"at 13° from the normal to the bc plane": 2.2, "along b": 2.5, "at 13° from c": 6.5}, "electron_density_of_states_mass_mₑ": 4.4, "effective_density_of_conduction_states_at_300_K_per_cm3": 2.3e+20, "conduction_bottom_at": "zone-boundary point k = (1, 0, 0)", "distance_to_the_next_conduction_band_of_its_spin_eV": 0.05, "distance_to_the_conduction_bottom_of_the_other_spin_eV": 0.82, "hole_mass_mₑ": 3.5, "hole_masses_by_direction_mₑ": {"at 21° from [101]": 2.0, "at 6° from [10−1]": 4.9, "along b": 5.9}, "hole_density_of_states_mass_mₑ": 2.6, "effective_density_of_valence_states_at_300_K_per_cm3": 1e+20, "valence_top_at": "zone-boundary point k = (1, 0, 0)", "distance_to_the_next_valence_band_of_its_spin_eV": 0.22, "distance_to_the_valence_top_of_the_other_spin_eV": 1.8}, "ground_state": {"method": "r²SCAN+U", "program": "dft", "energy_above_hull_meV_per_atom": 74, "magnetic_order": "ferromagnetic"}, "notes_on_the_results": {"notes": ["The gap of these bands, 0.37 eV, is well under HSE06's, 1.90, but HSE06 can overstate the gaps of such compounds, so either may be the nearer.", "The real crystal may be a metal, without these band edges.", "The remaining notes are on the crystal's structure and ground state.", "The crystal lies 74 meV per atom above another structure of this formula, one from our own calculations in space group P2_1/c.", "Another structure of this formula, a measured one (COD 3000344) in space group P2_1/c, lies 66 meV per atom below the crystal."], "on_the_method": {"known_error": "We have no test on magnets or on bands as narrow as its holes', whose masses depend strongly on the functional and the U, and whose real carriers often hop as small polarons."}}, "run_times": {"this_property": ["r²SCAN+U single point with band energies, 5 runs (18 atoms, 180 k-points, spin-polarised): from 21 s (bands at 78 k-points) to 56 s (bands at 320 k-points) on 16 vCPUs (AMD EPYC), summing to 3.1 min.", "BoltzTraP2, band interpolation and Boltzmann transport (18 atoms, 6 bands, 589 irreducible k-points): 6 s on 4 vCPUs (Intel Xeon).", "Together these used 50 vCPU-minutes."]}}